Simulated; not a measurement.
{"formula": "MnAuSb", "space_group": "F-43m", "property": "orbital make-up of the electronic states", "method": {"name": "r²SCAN, with Löwdin's projections of the states", "program": "our DFT code", "known_error": "In our tests on 61 crystals, our DFT code and VASP agreed within 0.05 eV on a centre and 1 point on a share nine times in ten, but another choice of orbitals often changes a share by 10 to 60% of itself, and typically moves a centre by 0.1 eV, or by 0.3 for an early metal's d and 0.7 for a metal's p."}, "notes": ["Our DFT code projects the states on free atoms' orbitals, made orthogonal by Löwdin's method, and our own script averages over energy, so counts and shares are approximate.", "A shell's centre is the mean energy of the middle 80% of its filled states, over all its element's atoms, and its marks are the means around their 10% and 90% points. Its count includes its share of the bonds, so a formally empty shell has one too.", "Energies are from the Fermi level, and states are counted down to −12 eV, or −17 for Sb 5s and Sb 5p. A shell may have gaps between its marks, so its centre is a mean and needn't be a level. Weight in a distant band can pull a mark far out, and the centre too.", "Densities of states are of both spins, and are converged to about 5%, except beside narrow peaks and in dips. Those at the Fermi level are averaged over about 0.1 eV, so beside a steep edge they take in its tail.", "The rest of the states lies in shells that aren't named, such as most elements' outer s, or in no orbital, as between the atoms. Most metals' empty p shells aren't projected on, so their neighbours' counts and shares take in part of that weight.", "These states are calculated without spin–orbit coupling, which would split Au 5d and Sb 5p.", "The remaining notes are on the crystal's structure and ground state.", "r²SCAN can give a metal moments that are too large, or that the real one lacks, and can choose the wrong order.", "r²SCAN's large moments on Mn made several metals' volumes over 5% too large in our tests."], "caution": "The crystal's structure or ground state is in some doubt; see the notes after the results.", "structure": {"cell": {"a": 6.415}, "sites": [["Mn", "4a", 0, 0, 0], ["Au", "4c", 0.25, 0.25, 0.25], ["Sb", "4b", 0.5, 0.5, 0.5]], "relaxed_in": "r²SCAN", "starting_structure": "a measured one from the Crystallography Open Database"}, "values": {"filled_shells": {"Mn 3d": {"electrons_per_atom": 5.4, "centre_eV": -4.18, "lower_mark_eV": -5.9, "upper_mark_eV": -2.6}, "Au 5d": {"electrons_per_atom": 9.6, "centre_eV": -6.22, "lower_mark_eV": -7.1, "upper_mark_eV": -4.4}, "Sb 5s": {"electrons_per_atom": 1.8, "centre_eV": -10.41, "lower_mark_eV": -11.8, "upper_mark_eV": -4.2}, "Sb 5p": {"electrons_per_atom": 4.0, "centre_eV": -4.14, "lower_mark_eV": -7.3, "upper_mark_eV": -1.3}}, "states_at_the_fermi_level_per_eV_per_atom": 0.065, "mean_states_per_eV_per_atom_in_ranges_from_the_fermi_level": {"−1.5 to 0 eV": 0.21, "−0.3 to 0 eV": 0.047, "0 to 0.3 eV": 0.22, "0 to 1.5 eV": 1.04}, "shares_at_the_fermi_level_percent": {"Mn 3d": 29, "Sb 5p": 18, "Au 5d": 8, "Sb 5s": 7, "the rest": 38}, "states_at_the_fermi_level_per_eV_per_atom_of_its_element": {"Mn 3d": 0.057, "Au 5d": 0.015, "Sb 5s": 0.014, "Sb 5p": 0.034}}, "ground_state": {"method": "r²SCAN", "program": "our DFT code", "energy_above_hull_meV_per_atom": 35, "magnetic_order": "antiferromagnetic"}, "notes_on_the_results": {"notes": ["Within 1.5 eV of the Fermi level the density of states, per eV and atom and averaged over about 0.1 eV, is highest (1.88) at +1.15 eV. Within 1.5 eV of the Fermi level it is lowest (0.043) at −0.10 eV.", "The remaining notes are on the crystal's structure and ground state.", "In its magnetic order, a distortion strains the crystal by up to 0.9%, which is averaged out in the structure that is given."]}, "run_times": {"this_property": ["Our DFT code, r²SCAN single point with density of states (12 atoms, 6×6×6 k-mesh, 12×12×12 k-mesh for the density of states, spin-polarised): 63 s on 16 vCPUs (AMD EPYC)."]}}